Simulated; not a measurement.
{"formula": "Y2CrAgC", "space_group": "P4/mmm", "property": "plasma frequency and Fermi velocity", "method": {"name": "r²SCAN", "program": "The DFT code and BoltzTraP2 26.3.1", "known_error": "In our tests on 28 metals, its plasma frequencies missed the measured ones by 13% in the median and were mostly too high, most of all in the magnets Fe and FeSn, at 1.7 and 2.6 times the measured."}, "notes": ["BoltzTraP2 interpolated the bands from 476 irreducible k-points. The sums over the Fermi surface are at 300 K, without spin–orbit coupling. The plasma frequency is Drude's, unscreened. All electrons are taken to have one mean free path λ, which isn't calculated. Correlations that make electrons heavier are left out.", "These are the figures of the magnetic order that is given, and can change much with that order.", "The remaining notes are on the crystal's structure and ground state.", "r²SCAN puts the magnetic metals Cr, Fe and Co too low in energy beside many of their compounds, so one that has been made can seem unstable, most of all where that element is among its competing phases.", "r²SCAN can give a metal moments that are too large, or that the real one lacks, and can choose the wrong order."], "structure": {"cell": {"a": 5.022, "c": 3.891}, "sites": [["Y", "2e", 0, 0.5, 0.5], ["Cr", "1a", 0, 0, 0], ["Ag", "1c", 0.5, 0.5, 0], ["C", "1b", 0, 0, 0.5]], "relaxed_in": "r²SCAN", "starting_structure": "a calculated one from the Alexandria database"}, "values": {"plasma_frequency_eV": 3.25, "rms_fermi_velocity_1e5_m_per_s": 4.69, "resistivity_times_mean_free_path_1e-16_ohm_m2": 22.9, "lowest_plasma_frequency_eV": 2.83, "highest_plasma_frequency_eV": 3.96, "resistivity_times_mean_free_path_along_best_axis_1e-16_ohm_m2": 16.5, "resistivity_times_mean_free_path_along_worst_axis_1e-16_ohm_m2": 28.3, "spin_polarisation_of_current_percent": 14}, "ground_state": {"method": "r²SCAN", "program": "dft", "energy_above_hull_meV_per_atom": 14, "magnetic_order": "ferromagnetic"}, "notes_on_the_results": {"notes": ["The plasma frequency is 2.83 eV in the ab plane and 3.96 along c, with a root mean square of 3.25.", "The resistivity times λ is 28.3 × 10⁻¹⁶ Ω m² in the ab plane and 16.5 along c, with a harmonic mean of 22.9.", "The mean plasma frequency is 2.46 eV for the majority spin and 2.13 eV for the minority spin, which add in squares. In these sums the two spins have 0.20 and 0.16 states per eV and atom, with root-mean-square velocities of 4.76 and 4.61 × 10⁵ m/s. With one relaxation time, the current's spin polarisation is 14%, in favour of the majority spin."]}, "run_times": {"this_property": ["r²SCAN single point with band energies (5 atoms, 882 k-points, bands at 90 k-points, spin-polarised): 26 s on 4 vCPUs (AMD EPYC).", "r²SCAN single point with band energies, 4 runs (5 atoms, 882 k-points, spin-polarised): from 9 s (bands at 210 k-points) to 13 s (bands at 320 k-points) on 16 vCPUs (AMD EPYC), summing to 46 s.", "BoltzTraP2, band interpolation and Boltzmann transport, 3 runs (5 atoms): from 8 s (9 bands, 90 irreducible k-points) to 10 s (10 bands, 476 irreducible k-points) on 4 vCPUs (AMD EPYC), summing to 26 s.", "Together these used 16 vCPU-minutes."]}}